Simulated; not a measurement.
{"formula": "BiZrSbO6", "space_group": "P-31c", "property": "band gap under pressure", "method": {"name": "r²SCAN, from cells of slightly less and more volume with the shape and atoms relaxed, at 0 K", "program": "dft", "known_error": "In our tests of r²SCAN on nine mostly stiff crystals without moments, the gap's dE/d ln V was on average 1.0 eV from the measured one and its dE/dP 7 meV per GPa, though a soft crystal's error per GPa can be many times that."}, "notes": ["The slopes leave out spin–orbit coupling, which can change them.", "The remaining notes are on the crystal's structure and ground state.", "With spin–orbit coupling a gap in r²SCAN is usually too narrow, so it needn't be nearer the real one than the gap without."], "structure": {"cell": {"a": 5.432, "c": 9.808}, "sites": [["Bi", "2b", 0, 0, 0], ["Zr", "2c", "1/3", "2/3", 0.25], ["Sb", "2d", "2/3", "1/3", 0.25], ["O", "12i", 0.0157, 0.3717, 0.6389]], "relaxed_in": "r²SCAN", "starting_structure": "a calculated one from the Alexandria database"}, "values": {"gap_slope_with_pressure_meV_per_GPa": -13.7, "gap_slope_with_log_volume_eV": 1.83, "least_direct_gap_slope_with_log_volume_eV": 1.83, "hydrostatic_bulk_modulus_GPa": 133}, "ground_state": {"method": "r²SCAN", "program": "dft", "energy_above_hull_meV_per_atom": 89, "band_gap_eV": 2.64, "band_gap_with_spin_orbit_eV": 2.37, "magnetic_order": "none"}, "notes_on_the_results": {"notes": ["With 2% less and more volume (steps of 0.02 in ln V), and the shape and atoms relaxed, the pressure changes by +2.78 and −2.55 GPa, which is a bulk modulus of 133 GPa. Each 1% of volume changes a by 0.17% and c by 0.66%.", "The r²SCAN gap changes by −39 meV when squeezed and by +34 meV when stretched, so dE/d ln V is 1.83 eV and dE/dP is −13.7 meV per GPa.", "The gap stays direct, so the least direct gap has nearly the same slope.", "The remaining notes are on the crystal's structure and ground state.", "Without spin–orbit coupling, a wide gap in r²SCAN of an oxide of Bi is typically within about 10% of the measured edge of absorption."]}, "run_times": {"this_property": ["r²SCAN relaxation in a fixed cell, 5 runs (18 atoms, 196 k-points): from 7 s (1 step) to 14 s (4 steps) on 16 vCPUs (AMD EPYC), summing to 53 s.", "r²SCAN single point with band energies, 3 runs (18 atoms, 48 k-points, bands at 30 k-points): 12 to 13 s each on 4 vCPUs (AMD EPYC), summing to 37 s.", "Together these used 17 vCPU-minutes."]}}